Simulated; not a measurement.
{"formula": "CaGaAl", "space_group": "C2/m", "property": "orbital make-up of the electronic states", "method": {"name": "r²SCAN, with Löwdin's projections of the states", "program": "our DFT code", "known_error": "In our tests on 61 crystals, our DFT code and VASP agreed within 0.05 eV on a centre and 1 point on a share nine times in ten, but another choice of orbitals often changes a share by 10 to 60% of itself, and typically moves a centre by 0.1 eV, or by 0.3 for an early metal's d and 0.7 for a metal's p."}, "notes": ["Our DFT code projects the states on free atoms' orbitals, made orthogonal by Löwdin's method, and our own script averages over energy, so counts and shares are approximate.", "A shell's centre is the mean energy of the middle 80% of its filled states, over all its element's atoms, and its marks are the means around their 10% and 90% points. Its count includes its share of the bonds, so a formally empty shell has one too.", "Energies are from the Fermi level, and states are counted down to −17 eV. A shell may have gaps between its marks, so its centre is a mean and needn't be a level. Weight in a distant band can pull a mark far out, and the centre too.", "Densities of states are of both spins, and are converged to about 5%, except beside narrow peaks and in dips. Those at the Fermi level are averaged over about 0.1 eV, so beside a steep edge they take in its tail.", "The rest of the states lies in shells that aren't named, such as most elements' outer s, or in no orbital, as between the atoms. Most metals' empty p shells aren't projected on, so their neighbours' counts and shares take in part of that weight.", "The empty d shell of Ca is projected on for the shares, and not for the counts.", "The d shell of Ca is wide enough to take in part of the neighbours' states, so its weight at the Fermi level can be too high."], "values": {"filled_shells": {"Ga 4s": {"electrons_per_atom": 1.2, "centre_eV": -6.83, "lower_mark_eV": -9.0, "upper_mark_eV": -2.7}, "Ga 4p": {"electrons_per_atom": 2.7, "centre_eV": -2.8, "lower_mark_eV": -6.5, "upper_mark_eV": -0.8}, "Al 3p": {"electrons_per_atom": 2.4, "centre_eV": -3.0, "lower_mark_eV": -7.2, "upper_mark_eV": -0.9}}, "states_at_the_fermi_level_per_eV_per_atom": 0.27, "mean_states_per_eV_per_atom_in_ranges_from_the_fermi_level": {"−1.5 to 0 eV": 0.34, "−0.3 to 0 eV": 0.24, "0 to 0.3 eV": 0.38, "0 to 1.5 eV": 0.48}, "shares_at_the_fermi_level_percent": {"Ca 3d": 32, "Ga 4p": 24, "Al 3p": 23, "Ga 4s": 8, "the rest": 11}, "states_at_the_fermi_level_per_eV_per_atom_of_its_element": {"Ca 3d": 0.27, "Ga 4s": 0.068, "Ga 4p": 0.2, "Al 3p": 0.19}}, "structure": {"cell": {"a": 10.555, "b": 4.507, "c": 7.389, "beta": 132.44}, "sites": [["Ca", "4i", 0.0494, 0, 0.3029], ["Ga", "4i", 0.3399, 0, 0.2834], ["Al", "4i", 0.3366, 0, 0.9057]], "relaxed_in": "r²SCAN", "starting_structure": "a calculated one from the Materials Project"}, "ground_state": {"method": "r²SCAN", "program": "our DFT code", "energy_above_hull_meV_per_atom": 12, "magnetic_order": "none"}, "notes_on_the_results": {"notes": ["Within 1.5 eV of the Fermi level the density of states, per eV and atom and averaged over about 0.1 eV, is highest (0.55) at +0.80 eV. Within 1.5 eV of the Fermi level it is lowest (0.22) at −0.35 eV.", "The remaining notes are on the crystal's structure and ground state.", "Another structure of this formula, one from Alexandria in space group Pnma, lies 10 meV per atom below the crystal."]}, "run_times": {"this_property": ["Our DFT code, r²SCAN single point with density of states, 2 runs (6 atoms, 9×9×9 k-mesh, 17×17×17 k-mesh for the density of states): 27 to 34 s each on 16 vCPUs (AMD EPYC).", "Of these, the runs added for the analysis of the shells (methods run: r²SCAN) used 7.2 vCPU-minutes.", "Of these, the runs added for the analysis of the Fermi level (methods run: r²SCAN) used 9.1 vCPU-minutes.", "A calculation may also rest on runs that weren't added for it."]}}